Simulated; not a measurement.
{"formula": "Rb2NpBr4F2", "space_group": "C2/m", "property": "Bader charges", "method": {"name": "r²SCAN+U (U = 1 eV on Np), with Bader's analysis of the density", "program": "our DFT code", "known_error": "In our tests on over 100 crystals, our DFT code's and VASP's mean charges of an element differed by 0.01 e in the median, and by about 0.3 e at most, in perchlorates, where our DFT code's match a calculation with all the electrons."}, "notes": ["A Bader charge is not an oxidation state: in a salt it's usually smaller, and in an alloy it also counts how the atoms share the space.", "Our own script averages the atoms' charges, and gives any maximum of the density on a bond between two like atoms of a non-metal or metalloid to those atoms.", "The values leave out spin–orbit coupling.", "The remaining notes are on the crystal's structure and ground state.", "The ground state's moments on neptunium are the spins alone, without the orbital moments that spin–orbit coupling brings. The real moments on neptunium, and their order, may be quite different, or they may vanish.", "r²SCAN+U can choose the wrong magnetic order, or give one to a crystal that really has none."], "caution": "The crystal's structure or ground state is in some doubt; see the notes after the results.", "values": {"mean_charges_e": {"Rb": 0.88, "Np": 2.43, "Br": -0.69, "F": -0.72}, "mean_basin_volumes_Å3": {"Rb": 29.7, "Np": 18.6, "Br": 40.7, "F": 19.1}}, "structure": {"cell": {"a": 12.059, "b": 7.988, "c": 5.932, "beta": 101.83}, "sites": [["Rb", "4i", 0.3294, 0, 0.6722], ["Np", "2a", 0, 0, 0], ["Br", "8j", 0.1044, 0.2565, 0.7934], ["F", "4i", 0.1388, 0, 0.2771]], "relaxed_in": "r²SCAN+U (U = 1 eV on Np)", "starting_structure": "a calculated one from the Alexandria database"}, "ground_state": {"method": "r²SCAN+U", "program": "our DFT code", "energy_above_hull_meV_per_atom": 33, "magnetic_order": "ferromagnetic", "kind_of_order_is_decided_in_this_method": false}, "notes_on_the_results": {"notes": ["The remaining notes are on the crystal's structure and ground state.", "The magnetic order is undecided, since the lowest states are too close to rank with confidence.", "The gap depends on the order: in r²SCAN+U and on the same k-points, another state, with opposed spins and no net moment, has a gap that is 0.19 eV wider."]}, "run_times": {"this_property": ["Our DFT code, r²SCAN+U single point with Bader charges (9 atoms, 180 k-points, spin-polarised): 16 s on 16 vCPUs (AMD EPYC)."]}}